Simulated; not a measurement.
{"material": "amorphous Co₇₃Hf₁₃Mo₈B₆", "nominal_atomic_percent": {"B": 6.0, "Co": 73.0, "Hf": 13.0, "Mo": 8.0}, "how_its_cells_were_made": "The learned potential PET-OMat-S 1.0 cooled 4 melts of about 100 atoms (starting temperature 3800 to 4200 K) at 100 to 120 K/ps, with its pressure corrected to DFT's, to 45% of their starting temperature, and then to 300 K in a few ps. VASP, in r²SCAN at one k-point, with collinear spin from a ferromagnetic start, then relaxed each glass's atoms and volume at 0 K. So fast a quench leaves more disorder than a real glass has, and the composition may really crystallise or unmix.", "cell": "Number 1 of 4. One cell's values scatter about the glass's.", "atoms_in_the_cell": {"B": 6, "Co": 72, "Hf": 13, "Mo": 8}, "structure": {"method": "A learned potential's quench, relaxed in r²SCAN by VASP.", "cubic_cell_side_angstrom": 10.652, "positions_angstrom": {"B": [[1.06, 3.13, 3.8], [3.1, 2.17, 10.56], [9.8, 0.96, 10.38], [10.08, 8.64, 1.35], [7.36, 6.89, 3.33], [8.46, 4.67, 5.64]], "Co": [[9.96, 10.23, 4.84], [8.89, 1.43, 1.57], [1.55, 5.82, 10.57], [10.08, 5.08, 8.93], [6.38, 8.02, 7.49], [4.67, 10.59, 7.9], [9.76, 7.2, 0.0], [3.9, 4.53, 4.9], [1.32, 9.1, 5.41], [8.99, 3.09, 10.07], [8.12, 9.77, 6.47], [6.57, 4.23, 6.08], [5.68, 8.23, 2.76], [1.44, 4.66, 2.23], [3.38, 4.06, 1.1], [3.02, 8.87, 3.43], [9.22, 10.05, 2.76], [4.72, 8.41, 9.47], [6.03, 3.67, 0.44], [3.75, 6.55, 0.17], [5.89, 10.0, 5.99], [5.48, 6.0, 4.12], [7.86, 8.26, 1.74], [1.66, 4.9, 4.74], [7.08, 10.56, 2.2], [0.81, 8.97, 2.91], [6.77, 2.21, 2.63], [3.04, 6.84, 8.68], [4.49, 3.27, 7.04], [6.71, 9.88, 8.85], [9.83, 8.08, 5.71], [10.58, 3.25, 5.66], [8.83, 0.27, 8.6], [0.69, 7.23, 8.86], [1.58, 7.29, 6.81], [2.36, 2.75, 5.64], [4.65, 1.86, 1.34], [0.89, 7.04, 4.29], [5.69, 6.18, 9.38], [3.99, 1.13, 5.96], [2.99, 2.78, 3.15], [8.04, 5.42, 10.2], [8.15, 3.73, 1.57], [7.45, 8.98, 4.19], [3.41, 9.7, 5.6], [10.21, 4.84, 0.66], [9.85, 1.82, 3.69], [9.39, 7.71, 3.5], [7.2, 7.79, 10.09], [4.99, 1.98, 9.32], [5.21, 8.08, 5.0], [8.6, 6.05, 1.88], [5.05, 4.0, 2.7], [4.02, 8.62, 1.22], [0.35, 6.76, 1.96], [5.99, 9.51, 0.55], [8.13, 2.82, 4.92], [10.49, 9.86, 7.26], [0.18, 10.56, 1.23], [1.47, 3.56, 9.92], [8.59, 9.8, 0.22], [10.59, 9.63, 9.67], [9.32, 1.23, 6.24], [7.26, 4.66, 3.64], [7.69, 5.8, 7.85], [1.49, 0.88, 10.08], [4.09, 8.31, 7.15], [8.69, 3.61, 7.35], [1.23, 0.84, 6.41], [3.16, 6.93, 5.23], [7.6, 0.63, 4.5], [4.09, 0.02, 10.17]], "Hf": [[4.9, 0.04, 3.5], [9.86, 4.77, 3.62], [0.63, 2.44, 1.41], [8.92, 7.98, 8.28], [6.81, 1.56, 7.11], [7.08, 1.32, 10.5], [1.91, 4.7, 7.47], [6.05, 6.11, 1.33], [3.21, 6.39, 2.72], [1.65, 0.69, 3.94], [10.63, 2.15, 8.28], [4.91, 5.89, 6.96], [2.22, 9.61, 8.33]], "Mo": [[5.44, 2.6, 4.68], [2.7, 0.19, 1.48], [6.52, 3.88, 8.66], [3.93, 4.27, 9.44], [2.84, 1.91, 8.23], [7.65, 6.78, 5.56], [1.7, 8.42, 0.44], [10.12, 5.78, 6.49]]}}, "density": {"method": "The volume that VASP's r²SCAN gave after the learned potential's quench.", "known_error": "Against 31 measured amorphous metals it was 3% high on average, and its root-mean-square error in a change was 9%.", "g_per_cm3": 10.2}}